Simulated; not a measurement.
{"formula": "C8H8Br4", "space_group": "P2_1/c", "property": "refractive index and optical absorption", "method": {"name": "r²SCAN+rVV10 by independent particles, moved to HSE06's gap, without excitons, local fields, phonons or spin–orbit coupling", "program": "dft", "known_error": "In our tests on three crystals of molecules or rare-gas atoms the refractive index was 6 to 9% too high, partly because their relaxed cells are denser than the measured ones."}, "notes": ["Local fields, which are strong in a molecule or a molecular ion, would lower the index most along its bonds, and can halve the birefringence.", "The onsets rest on HSE06's gap, which is too narrow in such crystals, and leave out excitons, which lower a real edge and so take back much of that error, or reverse it. In our two tests, that gap lay 0.3 and 0.4 eV above the measured edge of absorption.", "The remaining notes are on the crystal's structure and ground state.", "In a crystal of molecules, the gap in r²SCAN+rVV10 was typically 35 to 45% narrower than by G₀W₀ in our tests."], "values": {"refractive_index_at_long_wavelengths": 1.83, "electronic_permittivity": 3.36, "refractive_index_at_589_nm": 1.87, "refractive_index_at_589_nm_by_polarisation": {"along b": 1.8, "at 14° from c": 1.82, "at 52° from a": 1.99}, "birefringence_at_long_wavelengths": 0.169, "birefringence_at_589_nm": 0.191, "abbe_number": 29, "onset_of_direct_absorption_at_1_per_μm_eV": 4.57, "onset_above_band_gap_eV": 0.16, "onset_of_direct_absorption_at_10_per_μm_eV": 5.09, "direct_absorption_at_589_nm_per_μm": 0, "efficiency_of_an_ideal_solar_cell_0.5_μm_thick_by_direct_absorption_percent": 0.0}, "structure": {"cell": {"a": 6.513, "b": 12.261, "c": 8.141, "beta": 127.42}, "sites": [["C", "4e", 0.0653, 0.1077, 0.4648], ["C", "4e", 0.2103, 0.5752, 0.1397], ["C", "4e", 0.2423, 0.0088, 0.523], ["C", "4e", 0.4089, 0.6193, 0.3173], ["H", "4e", 0.0839, 0.1633, 0.3702], ["H", "4e", 0.1326, 0.1515, 0.607], ["H", "4e", 0.1915, 0.5289, 0.8805], ["H", "4e", 0.4414, 0.037, 0.6111], ["Br", "4e", 0.2389, 0.0879, 0.0587], ["Br", "4e", 0.3727, 0.7228, 0.4713]], "relaxed_in": "r²SCAN+rVV10", "starting_structure": "a measured one from the Crystallography Open Database"}, "ground_state": {"method": "r²SCAN+rVV10", "program": "dft", "energy_above_hull_meV_per_atom": 183, "magnetic_order": "none"}, "notes_on_the_results": {"notes": ["Every transition is moved up by 0.93 eV, which makes the least direct gap 4.47 eV, as in HSE06. The band gap in HSE06 is 4.41 eV, and without phonons nothing is absorbed between the two.", "The transition across r²SCAN+rVV10's least direct gap, at Γ, is forbidden or nearly so: its Kane energy 2|p|²/m is under 0.01 eV. The first transition at that point whose mean Kane energy is 1 eV or more lies 0.64 eV higher.", "The polarisations' onsets lie close together: their spread, from where one reaches 1 per μm to where all do, is 0.05 eV.", "Up to 11 eV, the mean ε₂, smoothed by 0.1 eV, has 5 peaks, of which the lowest in energy and the most prominent are 3.3 at 5.4 eV, 2.8 at 7.8 eV, 3.4 at 8.5 eV and 4.4 at 9.3 eV."]}, "run_times": {"this_property": ["HSE06 single point with band energies (40 atoms, 12 k-points, bands at 6 k-points): 23 s on 16 vCPUs (AMD EPYC).", "r²SCAN+rVV10 single point with independent-particle optics (40 atoms, 40 k-points, 182 bands, k·p interpolation between the k-points): 29 s on 16 vCPUs (AMD EPYC).", "r²SCAN+rVV10 single point with independent-particle optics (40 atoms, 40 k-points, 1 k-point for the optics, 67 empty bands): 18 s on 16 vCPUs (AMD EPYC).", "Together these used 19 vCPU-minutes."]}}